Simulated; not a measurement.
{"material": "amorphous SiO₂/largely crystalline HfO₂ with an oxide layer of 75% Ta and 25% Mg", "family": "dipole layers between amorphous silica and largely crystalline hafnia", "design": {"dopant": "Mg", "codopant": "Ta", "share": 75}, "added_cations_1e14_per_cm2": {"Mg": 1.81, "Ta": 5.44}, "method": "Learned potentials made this structure. NEP89 quenched the two films, and PET-MAD relaxed them, and then, with every mass set to 25 u, melted the middle of the stack at 5000 K, held it at 3200 K for 4.5 ps, cooled it to 1400 K in 9 ps and then to 100 K, and relaxed it. r²SCAN at 500 eV (PAW, Γ point, dipole correction) then relaxed it for up to 12 steps, towards 0.12 eV/Å. Atoms tagged 0 stayed where the potentials put them, and those tagged 2 moved as one body. The undoped stacks' and crystalline oxides' values were calculated beforehand in the DFT code, with the same PAW files. A threshold shift is the vacuum step of a blank, which is the same stack with a layer of HfO₂, less this stack's.", "check_against_measurements": "This method missed its check: for six elements, differences between mean shifts were 0.32 V off, where 0.25 was allowed and predicting no change gives 0.44. That supports a large change's direction, and not its size. The other quantities are unchecked.", "limits": "There is no silicon channel, gate metal or fixed charge, and the layer was put at the interface by hand. The potentials have no explicit long-range electrostatics. PET-MAD's energies favour large dipoles more than r²SCAN's do, so it probably exaggerates differences between layers. The slab's free faces can set its gap. The melt's height is fixed by an assumed volume for each oxide, which the added thickness mostly repeats.", "note": "This is one small glass. Its step scatters from glass to glass by 0.6 to 1.2 V, depending on the layer, so only the mean of many is a prediction. A state's shares are as the DFT code divides it among the atoms, and another division would give other shares.", "zero_of_the_shifts": "The blank only adds HfO₂ to HfO₂, which should shift nothing, yet its vacuum step lies 0.26 ± 0.05 V from that of the stack with no layer, for an unknown cause. So the zero of these shifts is unsure by about that much, and those from the blank were mostly more negative than the measured ones. This layer's mean shift is negative from the blank and positive from the stack with no layer, so the calculation doesn't show which way it moves a threshold.", "threshold_shift_of_all_cells_V": {"mean": -0.148, "standard_error": 0.067, "cells": 127, "mean_from_the_stack_with_no_layer": 0.116}, "r2SCAN": {"vacuum_step_hafnia_less_silica_eV": -0.846, "slab_gap_eV": 4.083, "highest_filled_state_shares": {"Si": 0.0, "O": 0.95, "Hf": 0.05, "Ta": 0.0, "Mg": 0.0}, "lowest_empty_state_shares": {"Si": 0.02, "O": 0.36, "Hf": 0.09, "Ta": 0.54, "Mg": 0.0}, "threshold_shift_V": 0.224, "largest_force_left_eV_per_angstrom": 0.109, "dopants": {"Mg": {"effective_coordination_number": 4.38, "oxygen_bond_angstrom": 2.067, "share_of_its_oxygens_on_Si": 0.14, "share_of_its_oxygens_on_Hf": 0.57}, "Ta": {"effective_coordination_number": 5.25, "oxygen_bond_angstrom": 1.952, "share_of_its_oxygens_on_Si": 0.07, "share_of_its_oxygens_on_Hf": 0.83}}, "Si_O_Si_bridges": 45, "oxygens_on_one_Si": 6, "O_O_bonds": 0}, "structure_from_the_learned_potentials": {"cell_angstrom": [10.5, 10.5, 30.0], "elements": "Si O O Si Si O O O O Si O O O Si O Si O Si O O O O Si O Si Si Si Si O O Si O O O Si Si Si Si O O O O Si O O O Si O O O O O O O O Si O O O O O O O O O Si O Si O Si O Si O O O Hf O O Hf O Hf Hf Hf O O Hf Hf O Hf O O O Hf O Hf O O O O O Hf Hf O O Hf O Hf O O O O O O Hf Hf O O Hf O O O O O Hf O Hf O O O Hf O Hf O O O Hf Hf O O Hf O O O O O O O Ta O O Mg O O O Ta Ta O O O O Ta Mg O O O Ta O Ta O", "tags": "0111101011101010110111000111001100110100100001010011111111011110001000012122112121212112222112111121222122111121111221221211222222122112121121211111111111111111111111111", "positions_angstrom": [[6.169, 8.598, 8.809], [0.816, 9.979, 12.06], [9.733, 3.191, 9.996], [9.874, 0.243, 12.066], [8.686, 6.538, 12.275], [3.147, 6.063, 7.05], [3.628, 9.167, 12.158], [7.966, 6.501, 6.306], [5.304, 8.137, 10.146], [7.178, 9.736, 13.297], [10.278, 3.705, 14.529], [3.481, 0.656, 8.469], [7.501, 6.007, 13.237], [1.668, 5.991, 7.74], [6.642, 0.425, 14.225], [1.436, 3.488, 6.441], [5.629, 4.54, 17.274], [2.362, 9.956, 11.523], [7.749, 8.847, 9.0], [7.098, 6.138, 18.653], [5.075, 1.255, 10.456], [1.516, 7.277, 11.743], [9.06, 3.06, 6.786], [9.16, 4.525, 7.431], [2.323, 1.757, 8.657], [9.726, 3.852, 11.464], [6.357, 6.966, 13.926], [1.35, 7.824, 10.219], [2.502, 4.258, 5.427], [5.231, 5.897, 5.65], [8.85, 7.891, 9.701], [9.304, 5.382, 11.334], [0.892, 1.212, 9.179], [1.892, 6.64, 9.22], [5.06, 8.497, 11.726], [9.276, 2.574, 13.9], [6.396, 6.218, 6.794], [0.955, 7.257, 13.288], [6.425, 4.864, 7.731], [9.197, 1.808, 7.82], [7.114, 8.384, 14.193], [5.918, 7.503, 7.649], [6.14, 3.351, 7.154], [2.119, 2.193, 7.105], [5.834, 2.175, 8.223], [2.986, 2.803, 9.749], [3.899, 4.96, 6.077], [2.25, 9.184, 10.086], [10.445, 3.09, 5.846], [4.702, 3.563, 6.405], [1.472, 8.423, 14.273], [2.78, 1.046, 11.677], [8.13, 7.522, 11.109], [0.719, 3.842, 12.135], [5.23, 7.241, 12.761], [3.823, 2.138, 10.986], [4.294, 2.969, 12.243], [9.38, 0.754, 10.574], [7.493, 2.953, 6.271], [10.219, 9.015, 16.05], [6.18, 9.614, 12.04], [10.347, 8.417, 10.001], [8.644, 3.193, 12.528], [9.209, 6.753, 8.637], [0.376, 6.528, 6.819], [5.028, 0.92, 8.888], [8.673, 9.876, 12.684], [9.854, 1.72, 9.302], [5.696, 10.062, 8.388], [9.309, 6.097, 7.189], [1.32, 4.409, 7.8], [1.085, 4.233, 13.691], [7.417, 10.084, 22.755], [9.1, 6.138, 20.532], [2.163, 2.348, 24.52], [5.668, 3.72, 23.045], [8.385, 0.55, 17.159], [7.091, 0.536, 19.675], [3.919, 6.303, 24.148], [2.115, 8.732, 20.693], [2.167, 3.718, 23.047], [9.089, 10.146, 19.339], [9.166, 8.97, 23.048], [5.684, 8.651, 20.808], [5.67, 5.158, 24.571], [7.657, 2.235, 20.517], [0.311, 7.323, 20.404], [7.416, 7.558, 22.563], [0.419, 6.305, 24.148], [0.414, 7.557, 22.563], [9.167, 7.6, 24.521], [5.77, 9.914, 17.148], [3.552, 1.977, 13.843], [5.669, 10.408, 24.57], [2.103, 5.173, 18.417], [0.453, 1.259, 16.123], [2.539, 0.401, 14.374], [9.342, 3.505, 20.937], [2.164, 7.598, 24.523], [8.931, 3.967, 17.098], [2.166, 8.969, 23.049], [7.419, 6.305, 24.147], [3.912, 7.557, 22.564], [9.28, 0.89, 20.943], [0.417, 1.056, 24.145], [0.417, 10.083, 22.757], [0.463, 2.076, 20.38], [3.966, 3.734, 19.076], [2.184, 0.984, 20.663], [1.386, 5.798, 13.894], [0.413, 2.306, 22.561], [0.167, 6.021, 18.662], [2.33, 3.38, 14.208], [9.343, 4.508, 19.079], [7.418, 7.299, 20.375], [9.167, 10.408, 24.571], [3.91, 2.306, 22.562], [3.822, 7.367, 20.336], [0.419, 4.834, 22.758], [2.168, 10.407, 24.572], [2.112, 3.44, 20.996], [5.664, 2.35, 24.516], [2.108, 6.216, 20.258], [2.497, 10.267, 19.05], [2.17, 5.157, 24.573], [3.918, 1.056, 24.146], [9.164, 2.35, 24.517], [3.917, 4.833, 22.758], [5.665, 7.599, 24.519], [9.167, 3.72, 23.045], [8.361, 2.192, 15.206], [7.418, 1.056, 24.144], [3.916, 10.082, 22.758], [9.205, 2.166, 18.864], [4.001, 8.766, 18.866], [5.666, 8.97, 23.047], [3.735, 2.315, 20.535], [7.413, 2.309, 22.561], [5.654, 3.252, 20.89], [6.604, 0.902, 16.164], [9.168, 5.158, 24.571], [9.156, 8.712, 20.906], [7.418, 4.835, 22.755], [7.378, 3.841, 19.324], [4.501, 0.544, 19.783], [4.083, 6.172, 18.6], [3.076, 1.569, 17.953], [5.743, 9.751, 19.042], [3.084, 4.324, 16.743], [7.472, 8.732, 18.926], [4.33, 5.923, 16.538], [5.925, 2.068, 17.666], [9.061, 6.548, 16.471], [10.13, 1.331, 13.275], [5.706, 4.81, 19.253], [0.015, 7.427, 17.049], [5.852, 6.329, 15.316], [0.499, 0.399, 18.987], [0.744, 3.588, 18.814], [9.831, 7.229, 13.173], [1.293, 10.025, 15.521], [7.373, 5.535, 16.666], [4.753, 2.101, 15.427], [2.201, 9.635, 17.029], [10.338, 8.445, 18.718], [9.482, 2.114, 16.941], [1.753, 6.602, 16.914], [4.232, 2.821, 17.203], [5.596, 6.099, 20.696]]}, "structure_after_r2SCAN": {"cell_angstrom": [10.5, 10.5, 30.0], "elements": "Si O O Si Si O O O O Si O O O Si O Si O Si O O O O Si O Si Si Si Si O O Si O O O Si Si Si Si O O O O Si O O O Si O O O O O O O O Si O O O O O O O O O Si O Si O Si O Si O O O Hf O O Hf O Hf Hf Hf O O Hf Hf O Hf O O O Hf O Hf O O O O O Hf Hf O O Hf O Hf O O O O O O Hf Hf O O Hf O O O O O Hf O Hf O O O Hf O Hf O O O Hf Hf O O Hf O O O O O O O Ta O O Mg O O O Ta Ta O O O O Ta Mg O O O Ta O Ta O", "tags": "0111101011101010110111000111001100110100100001010011111111011110001000012122112121212112222112111121222122111121111221221211222222122112121121211111111111111111111111111", "positions_angstrom": [[6.169, 8.598, 8.809], [0.853, 9.993, 12.037], [9.757, 3.2, 9.963], [9.903, 0.237, 12.03], [8.76, 6.536, 12.252], [3.147, 6.063, 7.05], [3.666, 9.154, 12.129], [7.966, 6.501, 6.306], [5.302, 8.104, 10.119], [7.222, 9.721, 13.225], [10.327, 3.7, 14.472], [3.481, 0.656, 8.469], [7.567, 5.983, 13.187], [1.668, 5.991, 7.74], [6.688, 0.431, 14.119], [1.436, 3.488, 6.441], [5.765, 4.506, 17.186], [2.4, 9.956, 11.511], [7.749, 8.847, 9.0], [7.234, 6.124, 18.549], [5.088, 1.268, 10.449], [1.55, 7.281, 11.707], [9.06, 3.06, 6.786], [9.16, 4.525, 7.431], [2.323, 1.757, 8.657], [9.785, 3.867, 11.426], [6.423, 6.946, 13.865], [1.369, 7.844, 10.198], [2.502, 4.258, 5.427], [5.231, 5.897, 5.65], [8.866, 7.903, 9.69], [9.422, 5.411, 11.302], [0.892, 1.212, 9.179], [1.892, 6.64, 9.22], [5.087, 8.473, 11.697], [9.305, 2.593, 13.831], [6.396, 6.218, 6.794], [1.021, 7.222, 13.254], [6.425, 4.864, 7.731], [9.197, 1.808, 7.82], [7.16, 8.372, 14.12], [5.918, 7.503, 7.649], [6.14, 3.351, 7.154], [2.119, 2.193, 7.105], [5.834, 2.175, 8.223], [2.993, 2.818, 9.726], [3.899, 4.96, 6.077], [2.274, 9.196, 10.066], [10.445, 3.09, 5.846], [4.702, 3.563, 6.405], [1.576, 8.368, 14.228], [2.825, 1.046, 11.649], [8.174, 7.518, 11.103], [0.781, 3.792, 12.085], [5.277, 7.213, 12.719], [3.84, 2.168, 10.96], [4.306, 3.012, 12.206], [9.376, 0.748, 10.551], [7.493, 2.953, 6.271], [10.327, 8.998, 15.984], [6.225, 9.58, 11.968], [10.366, 8.437, 9.968], [8.677, 3.233, 12.472], [9.209, 6.753, 8.637], [0.376, 6.528, 6.819], [5.028, 0.92, 8.888], [8.725, 9.844, 12.64], [9.854, 1.72, 9.302], [5.696, 10.062, 8.388], [9.309, 6.097, 7.189], [1.32, 4.409, 7.8], [1.153, 4.187, 13.64], [7.583, 10.03, 22.638], [9.252, 6.103, 20.417], [2.329, 2.295, 24.404], [5.833, 3.666, 22.928], [8.5, 0.537, 17.033], [7.248, 0.502, 19.552], [4.085, 6.25, 24.031], [2.277, 8.688, 20.59], [2.333, 3.665, 22.931], [9.244, 10.108, 19.245], [9.332, 8.917, 22.931], [5.845, 8.611, 20.689], [5.836, 5.105, 24.455], [7.807, 2.196, 20.397], [0.475, 7.278, 20.301], [7.581, 7.505, 22.447], [0.585, 6.252, 24.031], [0.58, 7.504, 22.447], [9.333, 7.546, 24.404], [5.911, 9.87, 17.035], [3.626, 1.945, 13.786], [5.834, 10.355, 24.454], [2.254, 5.114, 18.345], [0.559, 1.224, 16.022], [2.636, 0.349, 14.28], [9.508, 3.464, 20.82], [2.33, 7.545, 24.406], [9.035, 3.948, 17.016], [2.332, 8.916, 22.932], [7.584, 6.251, 24.03], [4.077, 7.504, 22.448], [9.428, 0.856, 20.836], [0.583, 1.002, 24.029], [0.583, 10.029, 22.641], [0.616, 2.028, 20.273], [4.113, 3.704, 18.989], [2.339, 0.936, 20.568], [1.461, 5.751, 13.819], [0.579, 2.253, 22.445], [0.344, 5.981, 18.568], [2.368, 3.308, 14.182], [9.494, 4.486, 18.978], [7.581, 7.266, 20.265], [9.333, 10.355, 24.454], [4.076, 2.253, 22.445], [3.985, 7.326, 20.23], [0.584, 4.781, 22.642], [2.334, 10.354, 24.455], [2.27, 3.4, 20.865], [5.83, 2.296, 24.4], [2.268, 6.178, 20.17], [2.644, 10.214, 18.971], [2.336, 5.103, 24.456], [4.083, 1.002, 24.029], [9.33, 2.296, 24.4], [4.083, 4.78, 22.641], [5.83, 7.546, 24.403], [9.333, 3.667, 22.929], [8.407, 2.202, 15.134], [7.584, 1.003, 24.027], [4.082, 10.029, 22.641], [9.329, 2.116, 18.756], [4.159, 8.721, 18.757], [5.832, 8.917, 22.93], [3.888, 2.262, 20.427], [7.578, 2.256, 22.444], [5.807, 3.207, 20.766], [6.71, 0.881, 16.075], [9.334, 5.105, 24.454], [9.316, 8.668, 20.798], [7.584, 4.782, 22.639], [7.544, 3.829, 19.239], [4.655, 0.5, 19.676], [4.238, 6.129, 18.525], [3.212, 1.536, 17.874], [5.9, 9.711, 18.93], [3.224, 4.292, 16.658], [7.631, 8.697, 18.815], [4.442, 5.916, 16.478], [6.064, 2.04, 17.579], [9.234, 6.504, 16.41], [10.146, 1.346, 13.21], [5.86, 4.769, 19.163], [0.196, 7.39, 16.955], [5.952, 6.314, 15.26], [0.644, 0.359, 18.897], [0.873, 3.531, 18.683], [9.895, 7.219, 13.167], [1.394, 9.997, 15.458], [7.507, 5.531, 16.582], [4.847, 2.082, 15.343], [2.318, 9.594, 16.951], [10.504, 8.399, 18.619], [9.591, 2.101, 16.848], [1.941, 6.568, 16.839], [4.363, 2.794, 17.119], [5.755, 6.05, 20.609]]}, "run_times": ["melt and quench of 2 cells with the learned potential PET-MAD, 64 runs (169 atoms): 2,224 to 4,476 s each on 4 vCPUs (AMD EPYC, Intel Xeon).", "r²SCAN relaxation, 128 runs (169 atoms): 119 to 1,225 s each on 16 vCPUs (AMD EPYC, Intel Xeon).", "HSE06 single point, 4 runs (169 atoms): 440 to 830 s each on 16 vCPUs (AMD EPYC, Intel Xeon)."]}